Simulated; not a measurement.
{"material": "amorphous Si₅₄Al₄₆ oxide", "nominal_atomic_percent": {"Al": 16.61, "O": 63.9, "Si": 19.49}, "how_its_cells_were_made": "The learned potential PET-MAD-S 1.6 cooled 6 melts of about 97 atoms (starting temperature 3800 to 4200 K) at 84 to 92 K/ps, with its pressure corrected to DFT's, to 45% of their starting temperature, and then to 300 K in a few ps. VASP, in r²SCAN+rVV10 without spin, then relaxed each glass's atoms and volume at 0 K. Springs kept the hot anions from pairing. So fast a quench leaves more disorder than a real glass has, and the composition may really crystallise or unmix.", "cell": "Number 3 of 6. One cell's values scatter about the glass's.", "atoms_in_the_cell": {"Al": 16, "O": 62, "Si": 19}, "structure": {"method": "A learned potential's quench, last relaxed in r²SCAN+rVV10 by our DFT code.", "cubic_cell_side_angstrom": 10.892, "positions_angstrom": {"Al": [[1.77, 3.77, 5.61], [2.5, 10.58, 1.79], [3.72, 2.74, 1.14], [6.21, 3.8, 10.87], [1.03, 3.48, 2.82], [4.72, 8.3, 2.19], [3.88, 6.86, 7.88], [8.24, 7.17, 3.65], [3.16, 8.95, 6.48], [7.93, 9.59, 4.7], [1.6, 0.45, 4.79], [5.7, 7.87, 5.26], [4.21, 5.69, 1.16], [7.36, 6.01, 0.97], [8.85, 3.44, 10.23], [3.64, 2.33, 4.16]], "O": [[9.84, 3.96, 8.94], [1.23, 7.12, 2.94], [7.95, 9.94, 0.32], [3.03, 1.13, 1.08], [3.1, 4.5, 0.55], [0.06, 6.17, 8.02], [8.08, 2.06, 7.17], [4.09, 9.92, 2.57], [3.43, 7.23, 1.56], [3.33, 9.0, 4.77], [5.59, 3.04, 1.55], [5.56, 8.33, 0.71], [2.8, 3.01, 2.75], [5.28, 1.81, 3.75], [6.16, 3.89, 6.85], [3.64, 9.54, 10.11], [3.68, 3.67, 5.44], [2.27, 7.65, 7.43], [0.66, 4.29, 1.32], [7.91, 4.45, 0.44], [5.55, 1.73, 8.03], [5.32, 7.4, 3.56], [9.51, 0.4, 2.26], [1.4, 10.28, 6.16], [7.89, 10.55, 6.13], [10.43, 2.64, 2.96], [8.38, 7.34, 0.67], [1.07, 4.76, 4.21], [1.35, 6.59, 0.29], [4.38, 7.14, 9.49], [4.71, 2.93, 10.3], [5.81, 9.74, 4.67], [9.75, 6.37, 3.77], [3.39, 0.57, 4.56], [7.51, 7.84, 5.14], [3.35, 1.09, 9.3], [1.08, 10.67, 3.18], [9.32, 2.23, 0.46], [5.74, 5.52, 0.33], [9.72, 9.72, 4.34], [8.05, 0.03, 8.79], [5.45, 5.82, 5.28], [7.19, 3.26, 9.34], [1.34, 10.35, 8.8], [7.16, 6.07, 2.76], [7.8, 2.2, 2.69], [7.83, 8.77, 2.82], [1.63, 2.2, 4.87], [4.68, 7.89, 6.69], [4.48, 5.17, 2.77], [1.39, 4.53, 9.56], [3.94, 5.23, 7.39], [0.95, 3.94, 7.06], [10.13, 8.98, 1.76], [5.93, 0.58, 10.34], [3.67, 10.16, 7.55], [6.2, 9.12, 9.29], [10.15, 0.41, 7.35], [10.72, 8.68, 7.42], [1.79, 9.14, 1.18], [0.72, 6.96, 5.54], [6.44, 4.08, 3.92]], "Si": [[0.3, 4.59, 8.37], [4.88, 1.52, 9.5], [4.84, 4.6, 6.24], [4.31, 10.15, 4.2], [6.78, 2.75, 7.81], [4.93, 8.52, 10.11], [7.06, 10.35, 9.92], [8.55, 8.81, 1.31], [0.42, 6.32, 4.09], [0.66, 7.33, 7.11], [6.34, 2.76, 3.01], [2.96, 10.46, 8.95], [9.29, 1.98, 2.05], [1.8, 7.59, 1.49], [0.41, 10.2, 7.47], [8.52, 0.49, 7.31], [1.54, 4.97, 0.2], [5.75, 5.58, 3.62], [10.37, 10.13, 2.93]]}}, "density": {"method": "The volume that VASP's r²SCAN+rVV10 gave after the learned potential's quench.", "known_error": "It was 4% from the measured density (root mean square) in 45 oxide glasses and dense films.", "g_per_cm3": 2.51}, "thermal_conductivity": {"method": "Calculated by the harmonic theory of Allen and Feldman, in r²SCAN+rVV10 without spin, by our plane-wave PAW DFT code. That relaxed the cell's atoms again at its volume, to 0.003 eV/Å, and found its force constants by perturbation theory, at 500 eV and Γ. They were interpolated to 4×4×4 wavevectors, with the long-ranged forces of the Born charges. A mode's diffusivity sums its couplings to the others by the heat flux, and we gave that sum's delta function a Gaussian's standard deviation of 1.6 meV, which is four spacings of the lower half of the modes. The modes have Bose–Einstein statistics, and the structure is frozen at every temperature. Anharmonicity, the long free paths of sound waves, any electrons' heat and a film's interfaces are left out.", "known_error": "It usually reads low, and it failed its check on films. For about 55 bulk oxide glasses at room temperature, it gave a median 0.8 of the measured value, and 0.65 to 1.1 for eight in ten. About a quarter of those were measured as diffusivities, which we multiplied by our own heat capacities. For 19 oxide and nitride films the median was 0.8 too, but that range was 0.5 to 1.6, and it predicted the changes between one laboratory's films no better than assuming none. In–Zn and In–Ga–Zn oxides read 0.45 to 0.75, and no oxide of Hf or Zr could be checked. Other temperatures are nearly unchecked, and the cold values can be much lower still, as Si₃N₄'s was at 100 K.", "at_300_k_w_per_m_k": 0.957, "along_x_y_and_z_at_300_k_w_per_m_k": [0.975, 0.933, 0.963], "by_temperature_w_per_m_k": {"100 K": 0.424, "150 K": 0.622, "200 K": 0.768, "250 K": 0.876, "300 K": 0.957, "400 K": 1.07, "500 K": 1.13, "600 K": 1.18}}, "dielectric_response": {"method": "Perturbation theory in r²SCAN+rVV10 by our DFT code, on a shifted 2×2×2 mesh, with the ions' part from the harmonic modes at Γ. One soft mode can dominate that part in a cell.", "known_error": "These weren't themselves checked against measurements. In 356 oxide cells both constants were a median 2% above those of a method in VASP, whose static constant erred by about 25% against measured oxides. That one was 1.6 to 1.8 times too high for five of nine films with much La or Zr, and only 0.4 to 0.6 of the four highest measured constants, those of Nb₂O₅, SrTa₂O₆, LaLuO₃ and a bismuth borate.", "electronic_dielectric_constant": 2.36, "static_dielectric_constant": 5.42, "mean_born_charges_e": {"Al": 2.68, "O": -1.67, "Si": 3.2}}, "run_times": ["r²SCAN+rVV10 relaxation, perturbation theory with a field and Allen–Feldman sums in our DFT code (97 atoms): 413 s on 16 vCPUs (AMD EPYC)."]}